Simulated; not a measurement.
{"formula": "Ba3Sr6Ir", "space_group": "Cmcm", "property": "Mössbauer parameters", "of": {"nucleus": "193Ir"}, "method": {"name": "r²SCAN", "program": "our DFT code", "known_error": "In our tests its isomer shifts missed 7 measured ones by 0.12 mm/s on average, of a range of 2.5, but none was in an alloy."}, "notes": ["The parameters are for atoms at rest. They are calculated with harder PAW data than usual. Velocities are for the γ ray of 73 keV. The splitting has the sign of eQVzz, for the ground level's tabulated quadrupole moment Q of +751 mb (Stone, IAEA, INDC(NDS)-0833, 2021).", "The isomer shift is against Ir metal, from the density at the nucleus by a straight line that is fitted to the measured shifts of 7 sites. So few sites make the known error itself unsure, and five of them are complex ions, which we calculated in salts of our own choice. We have compared this nucleus's splitting with measurement in only one oxide, where they agreed.", "Spin–orbit coupling is left out, which can move the gradients at and beside Ir. In our tests it moved some heavy elements' by next to nothing, and Bi's in Bi₂Se₃ by over half.", "In our repeats, our DFT code's and VASP's largest splittings of this nucleus differed by over a quarter in 8 of 34 crystals.", "Where the asymmetry is near 1, the signs and Vzz's axis say little."], "values": {"sites": {"Ir": {"isomer_shift_mm_per_s": 2.87}}}, "structure": {"cell": {"a": 18.69, "b": 18.769, "c": 6.083}, "sites": [["Ba", "4c", 0, 0.0939, 0.25], ["Ba", "8g", 0.168, 0.5843, 0.25], ["Sr", "4c", 0, 0.4059, 0.25], ["Sr", "4c", 0, 0.7504, 0.25], ["Sr", "8g", 0.1575, 0.251, 0.25], ["Sr", "8g", 0.1675, 0.915, 0.25], ["Ir", "4c", 0, 0.2481, 0.25]], "relaxed_in": "r²SCAN", "starting_structure": "a calculated one from the Alexandria database"}, "ground_state": {"method": "r²SCAN", "program": "our DFT code", "energy_above_hull_meV_per_atom": 31, "magnetic_order": "none"}, "notes_on_the_results": {"notes": ["By Löwdin's projections, Ir's d orbitals hold 8.35 electrons, and dxy + dx²−y² − (dxz + dyz)/2 − dz² is +0.04, with z along the axis of Vzz. These counts move charge from anions to cations, so they compare only between sites with like neighbours, and to about 0.03 electron. A positive imbalance makes Vzz more positive, but uneven p orbitals, which aren't counted, often outweigh it."]}, "run_times": {"this_property": ["Our DFT code, r²SCAN single point with electric field gradients, 2 runs (20 atoms, 800 eV cutoff): 80 s (80 k-points) and 2.6 min (216 k-points) on 16 vCPUs (Intel Xeon).", "Our DFT code, r²SCAN single point (20 atoms, 80 k-points): 36 s on 16 vCPUs (Intel Xeon).", "Together these used 73 vCPU-minutes."]}}